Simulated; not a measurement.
{"formula": "Cs3NaMn2I9", "space_group": "P-3m1", "property": "relaxed structure and formation energy", "method": {"name": "r²SCAN+U+rVV10 (U = 1.7 eV on Mn)", "program": "dft", "known_error": "On oxides and halides with a U in our tests, it missed measured formation enthalpies by 0.03 eV per atom and volumes by 2% on average. Its competing phases and elements may have used any of our builds. Put on one zero, their energies agreed within 0.13 meV per atom in nine of ten, but about one magnetic run in fifty ended in another state."}, "notes": ["A learned potential took the relaxation's first steps, and DFT finished it. No distortion of lower symmetry was looked for, except any that an order of spins or orbitals brings, so the crystal may be unstable against one.", "The values with spin–orbit coupling rest on a further run, with no atom moved and the spins started along c. All the others leave it out.", "The hull is built from a list of measured and predicted phases of these elements, in the same method. Most of those were relaxed by a learned potential and then loosely by DFT, which in a few left the potential's cell as it was.", "The energies of the metals with a U, and of O₂, F₂ and Cl₂, each have a shift that is fitted to measured formation enthalpies.", "The states at the Fermi level are averaged over about 0.1 eV.", "A label such as Cs1 counts that element's sites, in the structure's order.", "The formation energy is relative to bcc Cs, bcc Na, Mn's fitted energy and solid I₂.", "Our list of phases has no other structure of this formula, so none was compared.", "r²SCAN+U+rVV10 can choose the wrong magnetic order, or give one to a crystal that really has none."], "caution": "Some of these results are doubtful; see the notes after them.", "values": {"formation_energy_eV_per_atom": -1.227, "energy_above_hull_meV_per_atom": 55, "band_gap_eV": 0.0, "states_at_fermi_level_per_eV_per_atom": 0.29, "unenhanced_sommerfeld_coefficient_mJ_per_K2_per_mol_of_atoms": 0.67, "density_g_per_cm3": 4.64, "volume_Å3_per_atom": 39.93, "magnetic_order": "ferromagnetic", "kind_of_order_is_decided_in_this_method": true, "net_moment_μB_per_formula_unit": 9.03, "formation_energy_with_spin_orbit_eV_per_atom": -1.219, "band_gap_with_spin_orbit_eV": 0.0, "states_at_fermi_level_with_spin_orbit_per_eV_per_atom": 0.34, "dimensions_of_bonding": 3, "is_polar": false, "nearest_neighbours_Å": {"Mn–I": 2.79, "Na–I": 3.05, "Cs–I": 4.08}, "neighbours": {"Cs1": "12 I (6 at 4.08 and 6 at 4.12 Å) [CsI₁₂ cuboctahedron]", "Cs2": "12 I (6 at 4.12, 3 at 4.17 and 3 at 4.19 Å) [CsI₁₂ cuboctahedron]", "Na": "6 I at 3.05 Å [NaI₆ octahedron]", "Mn": "6 I (3 at 2.79 and 3 at 2.94 Å) [MnI₆ octahedron]", "I1": "2 Mn at 2.94 Å (180° apart) and 4 Cs (2 at 4.12 and 2 at 4.19 Å)", "I2": "1 Mn at 2.79 Å, 1 Na at 3.05 Å and 4 Cs (1 at 4.08, 2 at 4.12 and 1 at 4.17 Å)"}, "lowest_mixture_of_other_formulas": [{"formula": "CsMnI3", "space_group": "P6_3/mmc", "share_of_atoms": 0.667, "formation_energy_eV_per_atom": -1.257, "structure_is_from": "the Materials Project"}, {"formula": "CsI3", "space_group": "Pnma", "share_of_atoms": 0.133, "formation_energy_eV_per_atom": -0.954, "structure_is_from": "the Materials Project"}, {"formula": "NaI", "space_group": "Fm-3m", "share_of_atoms": 0.133, "formation_energy_eV_per_atom": -1.472, "structure_is_from": "the Materials Project"}, {"formula": "CsI", "space_group": "Pm-3m", "share_of_atoms": 0.067, "formation_energy_eV_per_atom": -1.802, "structure_is_from": "the Materials Project"}], "energy_above_that_mixture_meV_per_atom": 55}, "structure": {"cell": {"a": 8.239, "c": 10.187}, "sites": [["Cs", "1a", 0, 0, 0], ["Cs", "2d", "1/3", "2/3", 0.3387], ["Na", "1b", 0, 0, 0.5], ["Mn", "2d", "1/3", "2/3", 0.8309], ["I", "3e", 0.5, 0, 0], ["I", "6i", 0.171, 0.829, 0.6791]], "relaxed_in": "r²SCAN+U+rVV10 (U = 1.7 eV on Mn)", "before_relaxation": {"source": "a calculated one from the Alexandria database", "space_group": "P-3m1", "cell": {"a": 8.334, "c": 10.387}, "sites": [["Cs", "1a", 0, 0, 0], ["Cs", "2d", "1/3", "2/3", 0.3343], ["Na", "1b", 0, 0, 0.5], ["Mn", "2d", "1/3", "2/3", 0.8325], ["I", "3e", 0.5, 0, 0], ["I", "6i", 0.1733, 0.8267, 0.6854]]}}, "notes_on_the_results": {"notes": ["Through its 6 I, Na shares corners with 6 Mn. Through its 6 I, Mn shares corners with 3 Na and 3 Mn (Mn–I–Mn 180°). That count leaves out Cs.", "Occupations of the d shells' natural orbitals, out of 1 for each spin, with U = 1.7 eV on Mn: Mn, majority 1.00 × 3, 0.96 × 2 and minority 0.13 × 2, 0.03 × 3.", "The electrons with a U may settle in several states, and this is the lowest that a search found in this cell.", "Its Fermi level lies about 0.2 eV below a gap of about 2.0 eV, with 1 hole between them for every 15 atoms.", "The crystal comes out as a metal with its U, which suits insulators: a U favours moments, and an order of charges or orbitals that would open a gap can be missed."]}, "run_times": {"relaxation_and_ground_state": ["The learned potential PET-OMat, first guess at the structure, which DFT may not use (15 atoms): 7 s on 4 vCPUs (Intel Xeon).", "r²SCAN+U+rVV10 single point, 7 runs (15 atoms, spin-polarised): from 9 s (18 k-points, light settings) to 21 s (36 k-points, light settings) on 4 vCPUs (AMD EPYC), summing to 1.8 min.", "r²SCAN+U+rVV10 single point, 11 runs (spin-polarised, light settings): from 6 s (15 atoms, 18 k-points) to 57 s (60 atoms, 16 k-points) on 16 vCPUs, summing to 3.4 min.", "r²SCAN+U+rVV10 search for the lowest filling of the orbitals, 2 runs (15 atoms, 9 k-points, spin-polarised, light settings): 22 to 25 s each on 4 vCPUs (AMD EPYC).", "r²SCAN+U+rVV10 relaxation, 3 runs (spin-polarised): from 26 s (15 atoms, 144 k-points, 2 steps) to 56 s (30 atoms, 72 k-points, 5 steps) on 16 vCPUs, summing to 2.2 min.", "r²SCAN+U+rVV10 single point with band energies, 2 runs (15 atoms, 144 k-points, spin-polarised): 18 s (bands at 32 k-points) and 62 s (bands at 78 k-points) on 16 vCPUs.", "r²SCAN+U+rVV10 single point with density of states (15 atoms, 36 k-points, 288-point k-mesh for the density of states, spin-polarised): 14 s on 16 vCPUs (AMD EPYC).", "r²SCAN+U+rVV10+SOC single point with density of states (15 atoms, 36 k-points, 288-point k-mesh for the density of states): 35 s on 16 vCPUs (AMD EPYC).", "Together these used 2.2 vCPU-hours."]}}